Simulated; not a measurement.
{"formula": "ScNbCo4", "space_group": "F-43m", "property": "relaxed structure and formation energy", "method": {"name": "r²SCAN", "program": "dft", "known_error": "On magnetic metals in our tests, it missed measured formation enthalpies by 0.08 eV per atom and volumes by 2% on average. Its competing phases and elements may have used any of our builds. Put on one zero, their energies agreed within 0.13 meV per atom in nine of ten, but about one magnetic run in fifty ended in another state."}, "notes": ["A learned potential took the relaxation's first steps, and DFT finished it. No distortion of lower symmetry was looked for, except any that an order of spins or orbitals brings, so the crystal may be unstable against one.", "The hull is built from a list of measured and predicted phases of these elements, in the same method. Most of those were relaxed by a learned potential and then loosely by DFT, which in a few left the potential's cell as it was.", "In our tests the cohesive energies of 22 transition metals missed by 0.4 eV per atom on average, and a compound carries its elements' errors in proportion.", "The states at the Fermi level are averaged over about 0.1 eV.", "The formation energy is relative to hcp Sc (ferromagnetic in r²SCAN, unlike the real metal; the moments lower that metal by about 40 meV per Sc atom), bcc Nb and ferromagnetic fcc Co (lower in r²SCAN than its usual form).", "Our list of phases has no other structure of this formula, so none was compared.", "r²SCAN puts the magnetic metals Cr, Fe and Co too low in energy beside many of their compounds, so one that has been made can seem unstable, most of all where that element is among its competing phases. In our tests, the formation energies of CoSb, Co₂P, Zr₂Co, HfCo₂, FeGe, FeSi and Cr₃Si lay about 0.1 to 0.2 eV per atom above measured ones, but those of Pt's alloys with Cr or Fe (CrPt₃, FePt, FePt₃ and Fe₃Pt) lay about as far below.", "r²SCAN can give a metal moments that are too large, or that the real one lacks, and can choose the wrong order."], "values": {"formation_energy_eV_per_atom": -0.113, "energy_above_hull_meV_per_atom": 67, "cohesive_energy_eV_per_atom": 5.01, "band_gap_eV": 0.0, "states_at_fermi_level_per_eV_per_atom": 0.78, "unenhanced_sommerfeld_coefficient_mJ_per_K2_per_mol_of_atoms": 1.84, "density_g_per_cm3": 7.82, "volume_Å3_per_atom": 13.22, "magnetic_order": "ferromagnetic", "kind_of_order_is_decided_in_this_method": true, "net_moment_μB_per_formula_unit": 4.38, "dimensions_of_bonding": 3, "is_polar": false, "nearest_neighbours_Å": {"Co–Co": 2.41, "Nb–Co": 2.83, "Sc–Co": 2.83}, "neighbours": {"Sc": "12 Co at 2.83 Å and 4 Nb at 2.95 Å", "Nb": "12 Co at 2.83 Å and 4 Sc at 2.95 Å", "Co": "6 Co (3 at 2.41 and 3 at 2.42 Å), 3 Sc at 2.83 Å and 3 Nb at 2.83 Å [icosahedron]"}, "lowest_mixture_of_other_formulas": [{"formula": "ScCo2", "space_group": "Fd-3m", "share_of_atoms": 0.5, "formation_energy_eV_per_atom": -0.275, "structure_is_from": "the Materials Project"}, {"formula": "NbCo", "space_group": "Pm-3m", "share_of_atoms": 0.333, "formation_energy_eV_per_atom": -0.127, "structure_is_from": "the Materials Project"}, {"formula": "Co", "share_of_atoms": 0.167}], "energy_above_that_mixture_meV_per_atom": 67}, "structure": {"cell": {"a": 6.82}, "sites": [["Sc", "4a", 0, 0, 0], ["Nb", "4c", 0.25, 0.25, 0.25], ["Co", "16e", 0.6252, 0.6252, 0.6252]], "relaxed_in": "r²SCAN", "before_relaxation": {"source": "a calculated one from the Alexandria database", "space_group": "F-43m", "cell": {"a": 6.79}, "sites": [["Sc", "4a", 0, 0, 0], ["Nb", "4c", 0.25, 0.25, 0.25], ["Co", "16e", 0.6257, 0.6257, 0.6257]]}}, "run_times": {"relaxation_and_ground_state": ["The learned potential PET-OMat, first guess at the structure, which DFT may not use (6 atoms): 8 s on 4 vCPUs (AMD EPYC).", "r²SCAN single point, 2 runs (6 atoms, spin-polarised): 10 s (5×5×5 k-mesh) and 21 s (432 k-points, light settings) on 4 vCPUs.", "r²SCAN relaxation (6 atoms, 8×8×8 k-mesh, spin-polarised, 5 steps): 35 s on 4 vCPUs (Intel Xeon).", "r²SCAN relaxation, 4 runs (spin-polarised): from 12 s (6 atoms, 8×8×8 k-mesh, 2 steps) to 14 s (6 atoms, 8×8×8 k-mesh, 9 steps) on 16 vCPUs, summing to 54 s.", "r²SCAN single point, 10 runs: from 7 s (6 atoms, 432 k-points, light settings) to 2.5 min (12 atoms, 256 k-points, spin-polarised, light settings) on 4 vCPUs (Intel Xeon), summing to 6.6 min.", "r²SCAN single point, 2 runs (12 atoms, 500 k-points, spin-polarised): 10 to 11 s each on 16 vCPUs (AMD EPYC).", "r²SCAN single point with band energies (6 atoms, 10×10×10 k-mesh, bands at 108 k-points, spin-polarised): 20 s on 4 vCPUs (AMD EPYC).", "Together these used 53 vCPU-minutes."]}}